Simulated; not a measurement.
{"formula": "Sc3SeBr4Cl3", "space_group": "P3m1", "property": "effective masses", "method": {"name": "r²SCAN+rVV10 without spin–orbit coupling or phonons, as the bare bands' conductivity masses, averaged over each edge's carriers at 300 K", "program": "The DFT code and BoltzTraP2 26.3.1", "known_error": "In our tests against HSE06 with spin–orbit coupling, r²SCAN's mean masses were 8% off for the electrons of 12 semiconductors and 13% off for the holes of nine, which were mostly too light."}, "notes": ["A carrier's mass is the harmonic mean over directions.", "The distance to the next band is the least at one k-point, among the states within 0.1 eV of the edge.", "Values are capped at 50 mₑ. A heavier mass is only rough, and the interpolation's noise can make it far too light.", "Coordinates of k are in the reciprocal axes of the conventional cell.", "The remaining notes are on the crystal's structure and ground state.", "The gap of a halide in r²SCAN+rVV10 is typically 25 to 35% too narrow, by our tests."], "values": {"electron_mass_mₑ": 2.0, "electron_masses_by_direction_mₑ": {"in the ab plane": 1.4, "along c": "over 50"}, "electron_density_of_states_mass_mₑ": 6.0, "effective_density_of_conduction_states_at_300_K_per_cm3": 3.7e+20, "conduction_bottom_at": "Γ", "distance_to_the_next_conduction_band_eV": 0.0, "hole_mass_mₑ": 2.4, "hole_masses_by_direction_mₑ": {"in the ab plane": 3.0, "along c": 1.8}, "hole_density_of_states_mass_mₑ": 5.5, "effective_density_of_valence_states_at_300_K_per_cm3": 3.3e+20, "valence_top_at": "near k = (0.1, 0.05, 0)", "distance_to_the_next_valence_band_eV": 0.0}, "structure": {"cell": {"a": 7.559, "c": 6.11}, "sites": [["Sc", "3d", 0.1588, 0.8412, 0], ["Se", "1a", 0, 0, 0.2544], ["Br", "1b", "1/3", "2/3", 0.7396], ["Br", "3d", 0.4984, 0.5016, 0.2351], ["Cl", "3d", 0.8432, 0.1568, 0.7685]], "relaxed_in": "r²SCAN+rVV10", "starting_structure": "a calculated one from the Open Quantum Materials Database"}, "ground_state": {"method": "r²SCAN+rVV10", "program": "dft", "energy_above_hull_meV_per_atom": 26, "magnetic_order": "none"}, "notes_on_the_results": {"notes": ["Electrons, whose edge lies at Γ: 1.36 mₑ in the ab plane and 350 along c, with a harmonic mean of 2.04. Their density-of-states mass, with all bands and valleys, is 6.03 mₑ. Two bands meet at the edge, to within 5 meV."]}, "run_times": {"this_property": ["r²SCAN+rVV10 single point with band energies, 3 runs (11 atoms, 36 k-points): from 8 s (bands at 1 k-point) to 20 s (bands at 27 k-points) on 4 vCPUs (Intel Xeon), summing to 37 s.", "r²SCAN+rVV10 single point with band energies, 4 runs (11 atoms, 36 k-points): from 8 s (bands at 159 k-points) to 23 s (bands at 320 k-points) on 16 vCPUs (Intel Xeon), summing to 74 s.", "BoltzTraP2, band interpolation and Boltzmann transport (11 atoms, 8 bands, 419 irreducible k-points): 15 s on 4 vCPUs (AMD EPYC).", "Together these used 23 vCPU-minutes."]}}